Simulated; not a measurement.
{"formula": "La5Ag2Al", "space_group": "I4/mcm", "property": "magnetic ground state among collinear orders", "method": {"name": "r²SCAN", "program": "dft", "known_error": "On metals with no moment on V to Ni or in an f shell in our tests, it told rightly whether a magnet has a net moment or is an antiferromagnet in 4 of 7, gave moments to 7 of 18 that have no magnetic order, and made weak magnets' moments several times too large."}, "notes": ["The moments are spins alone, and a site's is that within a sphere whose radius is about 0.4 of its atom's shortest bond.", "A label such as La2 counts that element's sites, in the structure's order.", "The polarisation is averaged over about 0.1 eV."], "caution": "Some of these results are doubtful; see the notes after them.", "structure": {"cell": {"a": 8.503, "c": 13.442}, "sites": [["La", "4c", 0, 0, 0], ["La", "16l", 0.1619, 0.6619, 0.1532], ["Ag", "8h", 0.3734, 0.8734, 0], ["Al", "4a", 0, 0, 0.25]], "relaxed_in": "r²SCAN", "starting_structure": "a calculated one from the Alexandria database"}, "values": {"magnetic_order": "ferromagnetic", "kind_of_order_is_decided_in_this_method": true, "net_moment_μB_per_formula_unit": 0.76, "magnetisation_T": 0.036, "site_moments_μB": {"La2": 0.08}, "spin_polarisation_at_fermi_level_percent": 3, "list_of_orders": [{"order": "parallel spins", "energy_meV_per_magnetic_atom": 0}, {"order": "no moments", "energy_meV_per_magnetic_atom": 9.0}]}, "ground_state": {"method": "r²SCAN", "program": "dft", "energy_above_hull_meV_per_atom": 36}, "notes_on_the_results": {"notes": ["By their coarse meshes of k-points, the list's energies can be several meV off.", "DFT often gives a metal weak moments that the real one lacks, so this one's may not be real.", "This is the lowest state found from seven collinear starts. The list's distances and energies, per magnetic atom, are from rougher runs with fewer k-points, on the structure relaxed from parallel spins. With the full k-points, and relaxed only where that promised a gain, the best other state lies 7.0 meV per magnetic atom higher. The atoms that count as magnetic here are 4/5 of the La."]}}